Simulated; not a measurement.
{"what": "The passage of one Sb atom through monolayer InSe with no defect.", "series": ["Metals through monolayer InSe with no defect (the metal changes)", "Sb through openings in monolayer InSe (the opening changes)", "Sb through sheets with no defect (the sheet changes)"], "method": "Plane-wave PAW DFT in our DFT code, with a smooth cutoff about 450 eV, Gaussian smearing of 0.01 eV, a dipole correction and a search for lower electronic states at each minimum and top. Structures, and every value that names no other method, are from r²SCAN+rVV10 on Γ alone, at its own lattice constant. The values of HSE06+rVV10, rev-vdW-DF2, RPBE are single points at those structures, and not their own minima or saddles. HSE06's rVV10 has our DFT code's own fitted damping. RPBE has no dispersion. Each value under energies includes the change that r²SCAN+rVV10 gave on a Γ-centred 3×3 k-mesh. The periodic cell is neutral, with one guest, and the sheet free-standing, with no substrate, metal film or field. Energies are static, with no zero-point or thermal terms, and with collinear spin and no spin–orbit coupling.", "search": "The learned potential PET-MAD-S 1.6 proposed the structures: it dropped the atom on up to ten spots of each face (or of one, where they're alike) and put it at 16 random places in the sheet, all within 2.9 Å of the cell's middle, and relaxed 4 ways through, of which 3 had their minima relaxed in DFT. The minima and tops given here were then relaxed in r²SCAN+rVV10, with every atom free and the cell fixed, the tops by a climbing elastic band. The atom was also dropped on any of the usual sites that those lacked in r²SCAN+rVV10 itself. The path is the lowest over all those hops, which may be joined through copies by symmetry. Hops that looked far lower than the highest weren't climbed. No path was tried on which the atom stays behind in place of one of the sheet's, so a lower route may exist. Bands were split at their relaxed dips, which then count as stops. The landings and the path were chosen on the coarser k-mesh. In choosing the deepest minimum, two more within 0.15 eV of the lowest were also compared on the finer one.", "lab_check": "The barriers are unchecked, as we found no measured one for a metal's passage through a known opening. Against related measurements, mostly on supported sheets or bulk crystals, r²SCAN+rVV10 missed two of our marks. Taking a top under the free atom's energy plus 0.3 eV as passable, it gave 4 of 5 reported outcomes (3 of them inferred with DFT's help), but not the only one that was blocked, Au at bilayer silica. For K on graphene it gave a binding 46% (0.46 eV) stronger, and a height just over 7% lower, than those on graphite, against marks of 25% and 7%. It met our marks on 6 bond lengths in graphene's holes (1.2% off on average; 4 are EXAFS fits of N-doped carbon powders) and on adatoms' sites and magnetism (5 of 6 right, but not Co's site).", "known_errors": "The search can miss a lower path or minimum. A second one, with other random starts and twice the effort, moved 5 of 58 random cases' barriers by over 0.1 eV: one down by 0.4 eV (53%), and four up by 8 to 14%. Another learned potential led DFT to a barrier over 0.1 eV lower in 2 of 27 (by 4 to 5%), and to such a deeper minimum in 1 of 28 (by 7% of its binding). Cells about twice as large moved 10 barriers by 0.05 eV on average (1.5% of their mean, but 45% of the smallest), and their binding energies by up to 7%, though the cases that depend most on the k-mesh weren't among them. In 4 cases VASP, on the same structures, differed by up to 0.02 eV in the barrier (at most 8%) and up to 0.13 eV in the binding energy (29% of that one).", "definitions": "A minimum counts if the guest has pulled none of the sheet's atoms from its place, or else only where no other was found. A landing is the lowest such one that an atom dropped from that side relaxed into, which can lie within the sheet, or at which the proposed paths stopped at over 3.2 Å from the middle on that side, if the way from there has the same top. A barrier is the path's top over that landing, so it leaves out the energy to get away again afterwards. The binding energy is the free atom's and the empty sheet's, less that of the deepest minimum that counts, which needn't lie on the path. A height is over the sheet's middle plane, as that lies about the atom. The solid metal is rhombohedral Sb. An atom is out of its place if it has lost over half of its bonds or, except at a landing, if the guest has taken its site. Such exchanges weren't searched for, and can lie much deeper. A stop at which one of the sheet's atoms has crossed to the other face is no landing.", "empty_sheet": {"cell": "In32Se32", "unstrained_lattice_constant_A": 4.007, "faces_are_alike": true, "widest_straight_channel_radius_to_the_nuclei_A": 2.31, "cell_moment_muB": {"r²SCAN+rVV10": 0.0, "HSE06+rVV10": 0.0, "rev-vdW-DF2": 0.0, "RPBE": 0.0}, "highest_filled_and_lowest_empty_level_from_the_upper_vacuum_eV": {"r²SCAN+rVV10": [-6.32, -4.19], "HSE06+rVV10": [-6.59, -4.11]}}, "free_atom_moment_muB": {"r²SCAN+rVV10": 3.0, "HSE06+rVV10": 3.0, "rev-vdW-DF2": 3.0, "RPBE": 3.0}, "energies": {"barrier_from_above_eV": {"r²SCAN+rVV10": 1.17, "HSE06+rVV10": 1.12, "rev-vdW-DF2": 1.08, "RPBE": 1.2}, "binding_energy_eV": {"r²SCAN+rVV10": 0.34, "HSE06+rVV10": 0.48, "rev-vdW-DF2": 0.52, "RPBE": -0.09}, "top_over_the_free_atom_eV": {"r²SCAN+rVV10": 0.96, "HSE06+rVV10": 0.72, "rev-vdW-DF2": 0.63, "RPBE": 1.5}, "top_over_the_deepest_minimum_eV": {"r²SCAN+rVV10": 1.3, "HSE06+rVV10": 1.2, "rev-vdW-DF2": 1.15, "RPBE": 1.41}, "deepest_minimum_over_the_solid_metal_eV": {"r²SCAN+rVV10": 2.45}, "top_over_the_solid_metal_eV": {"r²SCAN+rVV10": 3.75}}, "agreement": {"barrier_from_above": "The 4 functionals span 0.12 eV (10% of r²SCAN+rVV10's value), and agree on the sign.", "binding_energy": "The 4 functionals span 0.61 eV (179% of r²SCAN+rVV10's value), and differ in sign.", "top_over_the_free_atom": "The 4 functionals span 0.87 eV (91% of r²SCAN+rVV10's value), and agree on the sign."}, "rates": {"about": "log₁₀ of the passages a second of an atom at the upper landing, by Arrhenius's law with an assumed, and not calculated, attempt frequency of 10¹³ per second. It leaves out getting away on the far side, and the atom's leaving by easier ways.", "at_100_C": {"r²SCAN+rVV10": -2.8, "HSE06+rVV10": -2.1, "rev-vdW-DF2": -1.6, "RPBE": -3.2, "spread_in_decades": 1.6}, "at_400_C": {"r²SCAN+rVV10": 4.2, "HSE06+rVV10": 4.6, "rev-vdW-DF2": 4.9, "RPBE": 4.0, "spread_in_decades": 0.9}}, "landing_from_above": {"height_A": 3.89, "nearest_neighbours_A": {"Se": [2.56], "In": [2.78]}, "guest_hirshfeld_moment_muB": 0.76, "guest_bader_charge_e": 0.27, "sheet_bonds_opened": ["In–Se from 2.64 to 3.94 Å"], "largest_move_of_a_sheet_atom_A": 1.31, "cell_moment_muB": {"r²SCAN+rVV10": 1.0, "HSE06+rVV10": 1.0, "rev-vdW-DF2": 1.0, "RPBE": 1.0}, "highest_filled_and_lowest_empty_level_from_the_upper_vacuum_eV": {"r²SCAN+rVV10": [-5.64, -4.33], "HSE06+rVV10": [-5.89, -4.23]}}, "deepest_minimum": {"height_A": -0.0, "nearest_neighbours_A": {"In": [2.69, 2.69]}, "guest_hirshfeld_moment_muB": 0.58, "guest_bader_charge_e": -0.54, "sheet_bonds_opened": ["In–In from 2.79 to 4.97 Å"], "largest_move_of_a_sheet_atom_A": 1.09, "cell_moment_muB": {"r²SCAN+rVV10": 1.0, "HSE06+rVV10": 1.0, "rev-vdW-DF2": 1.0, "RPBE": 1.0}, "highest_filled_and_lowest_empty_level_from_the_upper_vacuum_eV": {"r²SCAN+rVV10": [-5.67, -4.76], "HSE06+rVV10": [-5.85, -4.65]}}, "top_of_the_path": {"height_A": 0.57, "nearest_neighbours_A": {"Se": [2.58], "In": [2.81, 2.96]}, "guest_hirshfeld_moment_muB": 0.41, "guest_bader_charge_e": -0.07, "sheet_bonds_opened": ["In–Se from 2.64 to 4.41 Å"], "largest_move_of_a_sheet_atom_A": 1.21, "cell_moment_muB": {"r²SCAN+rVV10": 1.0, "HSE06+rVV10": 1.0, "rev-vdW-DF2": 1.0, "RPBE": 1.0}, "highest_filled_and_lowest_empty_level_from_the_upper_vacuum_eV": {"r²SCAN+rVV10": [-5.4, -4.87], "HSE06+rVV10": [-5.58, -4.79]}, "energy_of_bending_the_sheet_alone_eV": 2.87}, "path": {"about": "From above to below, in r²SCAN+rVV10, without the finer mesh. Energies count from the landing from above, and the images' include the smearing's entropy.", "steps": [{"minimum_eV": 0.0, "height_A": 3.89, "nearest_neighbours_A": {"Se": [2.56], "In": [2.78]}}, {"hop": "not climbed, as it looked far lower than the highest"}, {"minimum_eV": 0.15, "height_A": 3.48, "nearest_neighbours_A": {"Se": [2.48], "In": [2.92, 2.92]}}, {"hop": "climbed", "top_eV": 0.36, "images_height_A": [3.48, 3.17, 2.84, 2.49, 2.47], "images_eV": [0.15, 0.36, 0.35, 0.15, 0.15], "images_cell_moment_muB": [1.0, 1.0, 1.0, 1.0, 1.0]}, {"minimum_eV": 0.15, "height_A": 2.47, "nearest_neighbours_A": {"Se": [2.43], "In": [2.79, 2.79, 2.83]}}, {"hop": "climbed", "top_eV": 1.26, "images_height_A": [2.47, 2.38, 1.42, 0.82, 0.57, -0.24, -0.78, -1.95, -2.47], "images_eV": [0.15, 0.16, 0.47, 1.2, 1.26, 1.22, 0.75, 0.4, 0.15], "images_cell_moment_muB": [1.0, 1.0, 1.0, 1.0, 1.0, 1.0, 1.0, 1.0, 1.0]}, {"minimum_eV": 0.15, "height_A": -2.47, "nearest_neighbours_A": {"Se": [2.43], "In": [2.79, 2.79, 2.83]}}, {"hop": "climbed", "top_eV": 0.36, "images_height_A": [-2.47, -2.5, -2.73, -3.17, -3.48], "images_eV": [0.15, 0.16, 0.33, 0.36, 0.15], "images_cell_moment_muB": [1.0, 1.0, 1.0, 1.0, 1.0]}, {"minimum_eV": 0.15, "height_A": -3.48, "nearest_neighbours_A": {"Se": [2.48], "In": [2.92, 2.92]}}, {"hop": "not climbed, as it looked far lower than the highest"}, {"minimum_eV": 0.0, "height_A": -3.89, "nearest_neighbours_A": {"Se": [2.56], "In": [2.78]}}], "higher_paths_tops_eV": [1.47, 1.63]}, "structures": {"about": "Cartesian positions in Å, from r²SCAN+rVV10, of the guest and of 24 of the sheet's atoms about its way.", "cell": [[16.03, 0.0, 0.0], [-8.015, 13.882, 0.0], [0.0, 0.0, 19.0]], "empty": ["In 0.00 2.31 1.39", "In 0.00 2.31 -1.39", "Se 2.00 1.16 2.67", "Se 2.00 1.16 -2.67", "In -2.01 5.78 1.39", "In -2.00 5.78 -1.39", "Se 0.00 4.63 2.67", "Se 0.00 4.63 -2.67", "In 2.00 -1.16 1.39", "In 2.00 -1.16 -1.39", "In 4.01 2.31 1.39", "In 4.01 2.31 -1.39", "Se -4.01 -2.31 2.67", "Se -4.01 -2.31 -2.67", "In -4.01 2.31 1.39", "In -4.01 2.31 -1.39", "Se -2.00 1.16 2.67", "Se -2.00 1.16 -2.67", "Se -4.01 4.63 2.67", "Se -4.01 4.63 -2.67", "In -2.00 -1.16 1.39", "In -2.00 -1.16 -1.39", "Se 0.00 -2.31 2.67", "Se 0.00 -2.31 -2.67"], "landing_from_above": ["Sb -0.69 1.34 4.05", "In 0.09 2.29 1.56", "In 0.05 2.32 -1.24", "Se 2.33 1.20 2.61", "Se 2.00 1.18 -2.63", "In -1.96 5.78 1.40", "In -1.98 5.79 -1.38", "Se 0.11 4.73 2.63", "Se 0.02 4.59 -2.62", "In 2.04 -1.11 1.41", "In 2.03 -1.14 -1.36", "In 4.19 2.39 1.25", "In 4.09 2.36 -1.52", "Se -4.15 -2.51 2.65", "Se -3.97 -2.28 -2.61", "In -4.11 2.29 1.51", "In -3.98 2.30 -1.30", "Se -3.04 0.65 3.30", "Se -1.96 1.18 -2.55", "Se -3.98 4.64 2.70", "Se -3.98 4.59 -2.61", "In -2.16 -1.19 1.55", "In -2.02 -1.11 -1.26", "Se -0.01 -2.22 2.71", "Se -0.03 -2.25 -2.58"], "deepest_minimum": ["Sb -1.13 -0.65 0.00", "In -0.13 2.31 1.42", "In -0.13 2.30 -1.41", "Se 1.95 1.13 2.54", "Se 1.95 1.13 -2.54", "In -1.98 5.82 1.39", "In -1.98 5.81 -1.39", "Se 0.01 4.66 2.69", "Se 0.00 4.65 -2.68", "In 1.94 -1.26 1.42", "In 1.93 -1.26 -1.41", "In 4.02 2.32 1.39", "In 4.02 2.32 -1.39", "Se -4.21 -2.43 3.02", "Se -4.22 -2.44 -3.02", "In -3.89 2.26 1.41", "In -3.90 2.26 -1.42", "Se -2.02 1.41 3.12", "Se -2.03 1.41 -3.12", "Se -4.00 4.62 2.61", "Se -4.00 4.62 -2.61", "In -2.02 -1.16 2.48", "In -2.03 -1.17 -2.49", "Se 0.21 -2.46 3.12", "Se 0.21 -2.46 -3.12"], "top_of_the_path": ["Sb -1.67 1.63 0.51", "In 0.90 2.73 0.69", "In 0.33 2.44 -2.07", "Se 2.00 1.21 2.53", "Se 2.32 1.05 -3.02", "In -2.00 5.64 1.36", "In -1.94 5.74 -1.42", "Se 0.09 4.51 2.50", "Se 0.05 4.87 -2.97", "In 1.96 -1.10 1.28", "In 2.05 -1.12 -1.50", "In 4.09 2.28 1.31", "In 4.11 2.29 -1.49", "Se -4.15 -2.44 2.79", "Se -4.02 -2.25 -2.56", "In -4.66 2.35 1.72", "In -4.07 2.36 -1.08", "Se -2.55 1.04 2.86", "Se -1.89 1.20 -2.79", "Se -4.02 4.71 2.81", "Se -4.01 4.55 -2.54", "In -2.20 -1.28 1.48", "In -1.96 -1.07 -1.39", "Se -0.03 -2.23 2.62", "Se 0.00 -2.31 -2.65"]}, "run_times": ["relaxation with r²SCAN+rVV10 in our DFT code (4 atoms): 9 s on 8 vCPUs (AMD EPYC).", "starting structures, relaxed by the learned potential PET-MAD-S 1.6 (64 atoms): 29 s on 4 vCPUs (AMD EPYC).", "r²SCAN+rVV10 relaxations in our DFT code, with searches for lower electronic states, 21 runs (64 to 65 atoms): 48 to 532 s each on 16 vCPUs (AMD EPYC, AMD EPYC 9755, Intel Xeon, Intel Xeon 6975P-C, Intel Xeon Platinum 8488C).", "a search for resting places and paths, by the learned potential PET-MAD-S 1.6 (65 atoms): 1,043 s on 8 vCPUs (AMD EPYC).", "r²SCAN+rVV10 climbing elastic band in our DFT code, with a search for lower electronic states at its top, 12 runs (65 atoms): 1,239 to 3,516 s each on 16 vCPUs (AMD EPYC 9755, Intel Xeon).", "single points in our DFT code, with searches for lower electronic states, by r²SCAN+rVV10, rev-vdW-DF2, RPBE, 6 runs (1 to 65 atoms): 48 to 1,249 s each on 16 vCPUs (AMD EPYC, AMD EPYC 9755, Intel Xeon).", "HSE06+rVV10 single point in our DFT code, started from r²SCAN+rVV10's, with searches for lower electronic states, 2 runs (65 atoms): 23 to 27 s each on one H100.", "HSE06+rVV10 single point in our DFT code, started from r²SCAN+rVV10's, with searches for lower electronic states (65 atoms): 1,309 s on 16 vCPUs (Intel Xeon).", "single points in our DFT code, with searches for lower electronic states, by r²SCAN+rVV10 (64 atoms): 51 s on 16 vCPUs (Intel Xeon).", "HSE06+rVV10 single point in our DFT code, started from r²SCAN+rVV10's, with searches for lower electronic states, 2 runs (1 to 64 atoms): 15 to 27 s each on one H200.", "r²SCAN+rVV10 relaxation of the solid metal in our DFT code (2 atoms): 16 s on 8 vCPUs (AMD EPYC)."]}